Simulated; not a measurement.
{"material": "amorphous SiO₂/largely crystalline HfO₂ with an oxide layer of 75% La and 25% Al", "family": "dipole layers between amorphous silica and largely crystalline hafnia", "design": {"dopant": "La", "codopant": "Al", "share": 25}, "added_cations_1e14_per_cm2": {"Al": 1.81, "La": 5.44}, "method": "Learned potentials made this structure. NEP89 quenched the two films, and PET-MAD relaxed them, and then, with every mass set to 25 u, melted the middle of the stack at 5000 K, held it at 3200 K for 4.5 ps, cooled it to 1400 K in 9 ps and then to 100 K, and relaxed it. r²SCAN at 500 eV (PAW, Γ point, dipole correction) then relaxed it for up to 12 steps, towards 0.12 eV/Å. Atoms tagged 0 stayed where the potentials put them, and those tagged 2 moved as one body. The undoped stacks' and crystalline oxides' values were calculated beforehand in the DFT code, with the same PAW files. A threshold shift is the vacuum step of a blank, which is the same stack with a layer of HfO₂, less this stack's.", "check_against_measurements": "This method missed its check: for six elements, differences between mean shifts were 0.32 V off, where 0.25 was allowed and predicting no change gives 0.44. That supports a large change's direction, and not its size. The other quantities are unchecked. Measured with Al alone, in other stacks: +40 mV for each 10¹⁴/cm² (Suarez-Segovia et al., IEEE Electron Device Letters), and +0.12 V for 0.56 nm of its oxide (Zheng et al., IEEE Transactions on Electron Devices, 2022).", "limits": "There is no silicon channel, gate metal or fixed charge, and the layer was put at the interface by hand. The potentials have no explicit long-range electrostatics. PET-MAD's energies favour large dipoles more than r²SCAN's do, so it probably exaggerates differences between layers. The slab's free faces can set its gap. The melt's height is fixed by an assumed volume for each oxide, which the added thickness mostly repeats.", "note": "This is one small glass. Its step scatters from glass to glass by 0.6 to 1.2 V, depending on the layer, so only the mean of many is a prediction. A state's shares are as the DFT code divides it among the atoms, and another division would give other shares.", "zero_of_the_shifts": "The blank only adds HfO₂ to HfO₂, which should shift nothing, yet its vacuum step lies 0.26 ± 0.05 V from that of the stack with no layer, for an unknown cause. So the zero of these shifts is unsure by about that much, and those from the blank were mostly more negative than the measured ones.", "threshold_shift_of_all_cells_V": {"mean": -0.486, "standard_error": 0.073, "cells": 128, "mean_from_the_stack_with_no_layer": -0.221}, "r2SCAN": {"vacuum_step_hafnia_less_silica_eV": -0.46, "slab_gap_eV": 4.2, "highest_filled_state_shares": {"O": 0.95, "Si": 0.0, "Hf": 0.05, "La": 0.0, "Al": 0.0}, "lowest_empty_state_shares": {"O": 0.52, "Si": 0.03, "Hf": 0.25, "La": 0.19, "Al": 0.01}, "threshold_shift_V": -1.162, "largest_force_left_eV_per_angstrom": 0.064, "dopants": {"Al": {"effective_coordination_number": 3.77, "oxygen_bond_angstrom": 1.768, "share_of_its_oxygens_on_Si": 0.38, "share_of_its_oxygens_on_Hf": 0.62}, "La": {"effective_coordination_number": 5.8, "oxygen_bond_angstrom": 2.436, "share_of_its_oxygens_on_Si": 0.25, "share_of_its_oxygens_on_Hf": 0.79}}, "Si_O_Si_bridges": 43, "oxygens_on_one_Si": 10, "O_O_bonds": 0}, "structure_from_the_learned_potentials": {"cell_angstrom": [10.5, 10.5, 29.0], "elements": "O Si O Si O O O Si Si Si Si O O O O O O O Si O O O O O O O O Si Si O O O Si Si Si Si O O O O O Si O Si Si O O Si O O O Si Si Si O O Si O O O O O O O O O O Si Si O O Si O O O O Hf O Hf O Hf O O O O O O O Hf O O O O Hf O Hf Hf Hf Hf Hf O O O O O O O O Hf Hf O O O O O O O O Hf Hf O O Hf O Hf O O Hf O Hf O Hf O O Hf O Hf O Hf Hf O Hf O O La O O La La Al O O O O Al O La La La O O O O O", "tags": "11100011011101111000110011011101001011001111000111100000000100000100000112211211111112122112122122112222121111211122211212222222211211212212112211111111111111111111", "positions_angstrom": [[0.346, 2.289, 10.954], [3.374, 3.115, 13.462], [7.011, 2.496, 9.968], [8.991, 2.382, 6.314], [5.299, 9.043, 7.213], [9.316, 6.219, 5.228], [5.943, 0.911, 11.714], [9.681, 1.159, 11.128], [4.609, 7.704, 7.796], [1.291, 3.616, 11.111], [6.91, 2.223, 11.562], [1.68, 10.096, 9.859], [9.418, 9.768, 7.575], [8.448, 1.742, 12.092], [6.812, 5.834, 9.779], [7.231, 7.048, 13.724], [4.222, 5.21, 9.595], [3.86, 3.095, 8.101], [1.38, 1.75, 6.673], [6.755, 5.609, 5.22], [2.437, 3.43, 12.216], [4.794, 7.693, 9.393], [10.026, 8.776, 5.226], [5.055, 3.831, 5.961], [4.863, 6.675, 11.752], [8.953, 0.825, 9.711], [8.08, 2.36, 7.667], [5.279, 6.323, 10.167], [9.453, 5.474, 11.588], [1.789, 8.252, 11.763], [10.437, 7.407, 7.425], [4.372, 4.367, 13.76], [5.292, 5.45, 5.894], [2.692, 6.386, 6.245], [2.62, 0.775, 9.37], [8.342, 5.941, 8.853], [9.502, 6.984, 12.179], [9.362, 5.381, 9.951], [0.071, 2.704, 6.586], [8.96, 0.892, 5.609], [1.921, 4.056, 9.685], [4.323, 0.704, 11.881], [0.367, 4.729, 11.853], [0.827, 9.197, 10.881], [9.948, 10.167, 6.077], [8.339, 5.241, 7.413], [8.464, 3.611, 5.394], [7.663, 1.448, 8.918], [10.38, 10.301, 11.709], [3.998, 1.592, 13.249], [4.139, 9.648, 12.127], [4.161, 2.634, 6.579], [5.199, 0.071, 7.728], [8.218, 5.172, 5.794], [0.951, 0.298, 6.074], [2.693, 2.35, 5.907], [10.4, 7.28, 5.794], [2.547, 5.174, 7.338], [3.906, 0.121, 8.706], [10.322, 8.435, 9.855], [8.208, 7.57, 8.694], [5.4, 6.366, 7.261], [3.919, 6.022, 5.21], [6.625, 0.3, 8.435], [1.715, 1.569, 8.236], [3.338, 1.384, 10.734], [4.995, 1.237, 6.602], [9.597, 8.398, 8.425], [3.162, 4.442, 8.665], [3.12, 7.67, 7.139], [1.366, 6.71, 5.393], [8.851, 7.135, 13.689], [7.07, 4.483, 15.009], [1.81, 9.771, 23.785], [1.811, 6.273, 23.79], [5.23, 6.387, 15.544], [4.236, 4.715, 19.688], [1.808, 2.771, 23.786], [6.593, 9.553, 18.351], [0.154, 6.256, 20.146], [1.248, 9.912, 18.173], [3.184, 7.849, 14.113], [2.605, 9.269, 16.558], [0.096, 9.82, 20.026], [7.621, 8.694, 16.834], [4.215, 4.523, 21.776], [2.461, 6.539, 16.653], [9.464, 4.529, 21.775], [2.96, 8.022, 23.361], [5.472, 9.558, 20.054], [0.27, 7.89, 18.006], [9.468, 8.021, 21.776], [9.285, 8.637, 14.146], [2.957, 1.022, 23.358], [6.735, 1.024, 21.973], [1.437, 6.161, 18.381], [0.374, 9.771, 22.256], [5.625, 6.273, 22.26], [4.179, 8.014, 19.718], [9.504, 7.942, 19.676], [9.461, 1.028, 21.773], [1.49, 4.523, 21.971], [9.501, 9.775, 23.724], [9.499, 2.776, 23.726], [5.134, 8.047, 17.866], [9.502, 6.273, 23.732], [8.029, 2.792, 19.897], [0.04, 4.72, 18.07], [4.133, 8.033, 15.93], [9.11, 4.549, 19.548], [6.739, 4.524, 21.97], [2.897, 6.325, 19.686], [0.121, 2.838, 20.003], [5.39, 6.293, 20.19], [4.211, 1.023, 21.776], [7.062, 6.273, 23.789], [4.252, 9.774, 23.734], [2.6, 9.023, 19.239], [6.427, 2.884, 18.322], [8.206, 1.024, 23.358], [10.025, 1.048, 18.137], [4.252, 6.27, 23.729], [8.211, 8.022, 23.36], [1.494, 8.022, 21.97], [2.957, 4.521, 23.36], [7.058, 2.775, 23.787], [6.742, 8.022, 21.972], [5.621, 2.774, 22.26], [7.06, 9.772, 23.786], [8.884, 0.968, 19.76], [2.196, 1.21, 17.921], [5.622, 9.772, 22.261], [8.25, 6.438, 19.17], [5.074, 2.343, 16.864], [0.372, 2.773, 22.257], [6.263, 3.445, 12.325], [8.209, 4.524, 23.359], [1.486, 1.022, 21.969], [1.005, 2.822, 18.179], [0.374, 6.274, 22.26], [5.318, 3.001, 19.999], [6.26, 5.187, 13.372], [4.217, 8.028, 21.779], [4.248, 2.772, 23.728], [7.153, 6.216, 16.945], [7.97, 4.123, 17.782], [7.164, 0.951, 18.274], [0.869, 8.088, 15.233], [9.146, 3.699, 14.699], [9.895, 1.088, 16.343], [0.2, 2.67, 16.285], [8.347, 4.789, 12.555], [0.262, 10.095, 16.181], [5.205, 9.704, 15.558], [3.491, 8.047, 12.368], [2.648, 2.918, 14.898], [3.571, 0.926, 15.93], [3.92, 4.537, 16.172], [7.432, 9.848, 14.803], [8.518, 1.327, 15.317], [5.382, 4.774, 18.002], [8.122, 9.479, 19.623], [2.595, 4.135, 18.348], [9.599, 6.162, 14.803]]}, "structure_after_r2SCAN": {"cell_angstrom": [10.5, 10.5, 29.0], "elements": "O Si O Si O O O Si Si Si Si O O O O O O O Si O O O O O O O O Si Si O O O Si Si Si Si O O O O O Si O Si Si O O Si O O O Si Si Si O O Si O O O O O O O O O O Si Si O O Si O O O O Hf O Hf O Hf O O O O O O O Hf O O O O Hf O Hf Hf Hf Hf Hf O O O O O O O O Hf Hf O O O O O O O O Hf Hf O O Hf O Hf O O Hf O Hf O Hf O O Hf O Hf O Hf Hf O Hf O O La O O La La Al O O O O Al O La La La O O O O O", "tags": "11100011011101111000110011011101001011001111000111100000000100000100000112211211111112122112122122112222121111211122211212222222211211212212112211111111111111111111", "positions_angstrom": [[0.341, 2.271, 10.848], [3.413, 3.137, 13.333], [7.032, 2.527, 9.94], [8.991, 2.382, 6.314], [5.299, 9.043, 7.213], [9.316, 6.219, 5.228], [6.002, 0.912, 11.654], [9.685, 1.153, 11.084], [4.609, 7.704, 7.796], [1.265, 3.597, 11.052], [6.94, 2.257, 11.536], [1.685, 10.124, 9.85], [9.418, 9.768, 7.575], [8.473, 1.751, 12.05], [6.825, 5.822, 9.754], [7.328, 7.168, 13.559], [4.231, 5.208, 9.581], [3.86, 3.095, 8.101], [1.38, 1.75, 6.673], [6.755, 5.609, 5.22], [2.405, 3.37, 12.135], [4.794, 7.691, 9.384], [10.026, 8.776, 5.226], [5.055, 3.831, 5.961], [4.91, 6.702, 11.7], [8.938, 0.794, 9.687], [8.08, 2.36, 7.667], [5.299, 6.316, 10.132], [9.474, 5.472, 11.529], [1.811, 8.243, 11.68], [10.437, 7.407, 7.425], [4.364, 4.431, 13.518], [5.292, 5.45, 5.894], [2.692, 6.386, 6.245], [2.629, 0.791, 9.357], [8.342, 5.941, 8.853], [9.611, 6.989, 12.066], [9.397, 5.362, 9.895], [0.071, 2.704, 6.586], [8.96, 0.892, 5.609], [1.898, 4.08, 9.646], [4.376, 0.727, 11.778], [0.344, 4.674, 11.836], [0.834, 9.209, 10.852], [9.948, 10.167, 6.077], [8.339, 5.241, 7.413], [8.464, 3.611, 5.394], [7.66, 1.448, 8.913], [10.394, 10.312, 11.683], [4.051, 1.613, 13.138], [4.163, 9.67, 11.949], [4.161, 2.634, 6.579], [5.199, 0.071, 7.728], [8.218, 5.172, 5.794], [0.951, 0.298, 6.074], [2.693, 2.35, 5.907], [10.4, 7.28, 5.794], [2.547, 5.174, 7.338], [3.906, 0.121, 8.706], [10.331, 8.45, 9.834], [8.208, 7.57, 8.694], [5.4, 6.366, 7.261], [3.919, 6.022, 5.21], [6.625, 0.3, 8.435], [1.715, 1.569, 8.236], [3.381, 1.444, 10.667], [4.995, 1.237, 6.602], [9.597, 8.398, 8.425], [3.162, 4.442, 8.665], [3.12, 7.67, 7.139], [1.366, 6.71, 5.393], [8.942, 7.202, 13.558], [7.035, 4.532, 14.888], [1.961, 9.843, 23.448], [1.962, 6.345, 23.452], [5.335, 6.446, 15.11], [4.41, 4.774, 19.379], [1.96, 2.842, 23.448], [6.76, 9.64, 18.02], [0.315, 6.328, 19.814], [1.428, 9.976, 17.903], [3.218, 7.92, 13.93], [2.791, 9.31, 16.346], [0.251, 9.869, 19.714], [7.784, 8.785, 16.513], [4.366, 4.595, 21.439], [2.667, 6.595, 16.394], [9.616, 4.6, 21.437], [3.112, 8.094, 23.024], [5.632, 9.63, 19.711], [0.452, 7.958, 17.678], [9.62, 8.093, 21.439], [9.425, 8.702, 13.944], [3.109, 1.093, 23.021], [6.887, 1.096, 21.635], [1.62, 6.222, 18.099], [0.526, 9.843, 21.919], [5.777, 6.344, 21.923], [4.358, 8.071, 19.397], [9.671, 8.019, 19.346], [9.613, 1.099, 21.436], [1.641, 4.595, 21.634], [9.652, 9.847, 23.387], [9.65, 2.847, 23.388], [5.327, 8.057, 17.545], [9.654, 6.345, 23.394], [8.197, 2.893, 19.551], [0.238, 4.786, 17.739], [4.272, 8.068, 15.679], [9.291, 4.627, 19.195], [6.891, 4.596, 21.633], [3.076, 6.388, 19.396], [0.277, 2.902, 19.672], [5.564, 6.357, 19.863], [4.362, 1.094, 21.438], [7.213, 6.344, 23.451], [4.403, 9.846, 23.396], [2.763, 9.072, 18.973], [6.612, 2.978, 17.992], [8.358, 1.095, 23.02], [10.194, 1.08, 17.839], [4.403, 6.342, 23.392], [8.362, 8.094, 23.023], [1.646, 8.094, 21.632], [3.109, 4.592, 23.022], [7.21, 2.847, 23.45], [6.893, 8.093, 21.634], [5.773, 2.846, 21.922], [7.212, 9.843, 23.449], [9.024, 1.048, 19.436], [2.37, 1.272, 17.681], [5.774, 9.844, 21.923], [8.429, 6.504, 18.827], [5.246, 2.406, 16.587], [0.524, 2.845, 21.919], [6.297, 3.46, 12.307], [8.36, 4.595, 23.022], [1.638, 1.094, 21.632], [1.172, 2.876, 17.868], [0.526, 6.346, 21.923], [5.498, 3.067, 19.673], [6.267, 5.311, 13.273], [4.368, 8.1, 21.441], [4.4, 2.844, 23.391], [7.291, 6.342, 16.643], [8.199, 4.177, 17.386], [7.33, 1.034, 17.976], [1.01, 8.129, 15.027], [9.141, 3.76, 14.671], [10.06, 1.112, 16.057], [0.32, 2.706, 16.005], [8.316, 4.864, 12.46], [0.528, 10.204, 15.863], [5.346, 9.744, 15.286], [3.531, 8.072, 12.218], [2.755, 2.954, 14.794], [3.729, 0.952, 15.719], [4.09, 4.584, 15.934], [7.533, 9.933, 14.444], [8.639, 1.35, 15.099], [5.587, 4.855, 17.706], [8.282, 9.539, 19.28], [2.769, 4.195, 18.074], [9.605, 6.234, 14.712]]}, "run_times": ["melt and quench of 2 cells with the learned potential PET-MAD, 64 runs (164 atoms): 2,437 to 4,564 s each on 4 vCPUs (AMD EPYC, Intel Xeon).", "r²SCAN relaxation, 128 runs (164 atoms): 139 to 1,220 s each on 16 vCPUs (AMD EPYC, Intel Xeon).", "HSE06 single point, 4 runs (164 atoms): 522 to 1,167 s each on 16 vCPUs (AMD EPYC, Intel Xeon)."]}